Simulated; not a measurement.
{"material": "A free film of monoclinic (P2₁/c) Hf0.5Zr0.5O2 with (111) faces, 5 layers of cations thick, at its crystal's own lattice, bare", "series": ["A free film of a compound in the phase monoclinic (P2₁/c) with (111) faces, 5 layers of cations thick, at its crystal's own lattice, bare. What changes is the compound.", "A free film of Hf0.5Zr0.5O2 with faces that come from the fluorite cube's {111}, 5 layers of cations thick, at its crystal's own lattice, bare. What changes is the phase and its face.", "A free film of Hf0.5Zr0.5O2, about 1.5 nm thick, at its crystal's own lattice, bare. What changes is the phase and its face.", "A free film of monoclinic (P2₁/c) Hf0.5Zr0.5O2 with (111) faces, at its crystal's own lattice, bare. What changes is the thickness.", "A free film of monoclinic (P2₁/c) Hf0.5Zr0.5O2 with (111) faces, 5 layers of cations thick, bare. What changes is the strain.", "A free film of monoclinic (P2₁/c) Hf0.5Zr0.5O2 with (111) faces, 5 layers of cations thick, at its crystal's own lattice, with both faces ended alike. What changes is the ending.", "A free film of monoclinic (P2₁/c) Hf0.5Zr0.5O2 with (111) faces, 5 layers of cations thick, at its crystal's own lattice, bare. What changes is the cell, in which a larger one allows more reconstructions."], "method": "Plane-wave PAW DFT in VASP 6.6.1, with static nuclei and a 600 eV cutoff, on a neutral periodic film of Zr10Hf10O40 with 14 Å of vacuum and a dipole correction. It was cut from the crystal's r²SCAN+rVV10 structure (indexed on a cell of 5.107, 5.209 and 5.268 Å at 90.0°, 99.2° and 90.0°), with a face of 7.295 × 7.409 Å at 115.0°. Hf and Zr fill alternate planes, which cross the film. Energies are on a 1×2 k-mesh that is shifted off Γ. Levels are on a 2×2 one with Γ, which can miss a band's edge, and so are HSE06's energies, as differences from r²SCAN+rVV10's. One-shot HSE06 is HSE06's energy and levels on r²SCAN+rVV10's orbitals, without self-consistency. There is no vibrational energy, substrate or electrode. The learned potential PET-MAD, with an electrostatic term of ours, relaxed 554 arrangements of a face on 1 cut between the layers of cations, with the inside held, and then 10 whole films. It also relaxed 5 starts made from the forms that like films take at another thickness or strain, in a smaller cell or in a like compound, or from its own with Hf and Zr exchanged. With steps from PET-MAD, r²SCAN+rVV10 relaxed 1 structure. No larger cell was searched, and no other phase unless this film or a like one fell into it. Every atom was free, with no symmetry. The other functionals' values are single points on that structure and on its crystal's. By our own marks, a film keeps its phase if at most a twentieth of its middle layers' bonds break, as few are new, and as vectors they lie within 0.42 Å of the crystal's on average. A bond that moves by over 1.2 Å counts as broken.", "known_errors": ["r²SCAN+rVV10's bare surface energies, as means over Wulff shapes, against 17 measured on oxides, nearly all by calorimetry on powders: 28% off on average (our mark is 25%), and 7 are too large in size; the changes between them are 79% off (mark 50%), and 37 of 49 go the right way. This missed our marks. The measurements disagree too: monoclinic ZrO2 has 3.45 J/m² by its heat of solution (Radha et al., 2009), and 1.93 by that of adsorbing water (Drazin and Castro, 2015).", "r²SCAN+rVV10's shifts of the outer atoms, against 18 from diffraction on TiO2, Al2O3, MgO and ZnO: 64% off on average (our mark is 40%), and 12 are too large in size; 16 of 18 have the right sign. This missed our marks.", "The crystals' ionisation energies in HSE06, one-shot or self-consistent, against 9 from photoemission on oxides and GaN: 7% off on average (our mark is 10%), and 3 are too large in size; the changes between them are 71% off (mark 50%), and 24 of 27 go the right way. This missed our marks.", "A search with twice the effort, from another seed, found a lower form, by over 0.02 J/m², in 0 of 40 bare films that keep their phase. The largest gain was 0.00 J/m², or 0% of their mean surface energy.", "The records give the forms so found, but a film with no such start may have missed as much.", "In PBEsol, Quantum ESPRESSO's energies for each area differ from VASP's by 1.1% on average, in 82 of our bare films.", "On average over the 306 of our bare Hf0.5Zr0.5O2 films that had both, one-shot HSE06 differs from self-consistent HSE06 by 0.2% in the energy for each area, +0.05 eV (+0.6%) in the ionisation energy and +0.13 eV (+2.4%) in the gap."], "thickness_at_the_crystal's_density_nm": 1.41, "r²SCAN+rVV10_phase": "Of the 56 bonds that its middle has as cut, it has broken 0, and it has made 0 new. As vectors they lie 0.05 Å from the crystal's. The coordination there is 6.7. So it keeps its phase.", "energies": {"about": "The film's energy over that of its crystal, for the area of its two faces, so it's their mean.", "surface_energy_J_per_m2": {"r²SCAN+rVV10": 1.643, "r²SCAN": 1.41, "PBEsol": 1.34, "LDA": 1.579, "one-shot HSE06": 1.294, "spread_as_percent_of_the_main_value": 21}, "the_compound's_usual_phase": "monoclinic (P2₁/c)", "the_film's_energy_over_that_phase's_crystal_meV_per_cation": {"r²SCAN+rVV10": 502.5, "r²SCAN": 431.2, "PBEsol": 409.6, "LDA": 482.6, "one-shot HSE06": 395.6}}, "r²SCAN+rVV10_stress": {"about": "The film's stress beyond its crystal's, as the mean of its two faces. It's positive where a face would shrink, and x is along the cell's first axis.", "surface_stress_N_per_m": {"xx": 4.6, "yy": 1.9, "xy": -1.39}}, "levels_eV": {"the_top's_vacuum_over_the_bottom's": {"r²SCAN+rVV10": -0.01, "r²SCAN": -0.01, "PBEsol": 0.0, "LDA": -0.01}, "about_the_edges": "Against the vacuum beside each face. The film's own edges are its last filled and first empty levels, wherever in the film they lie. The crystal's edges are those of the bulk, placed by the mean potential at the middle layers' cations, so they leave out surface states and confinement.", "the_film's_own_edges": {"r²SCAN+rVV10": {"top": {"ionisation_energy": 7.12, "electron_affinity": 2.86}, "bottom": {"ionisation_energy": 7.13, "electron_affinity": 2.87}, "gap": 4.26}, "one-shot HSE06": {"top": {"ionisation_energy": 7.87, "electron_affinity": 2.4}, "bottom": {"ionisation_energy": 7.88, "electron_affinity": 2.41}, "gap": 5.46}}, "the_crystal's_edges": {"r²SCAN+rVV10": {"top": {"ionisation_energy": 7.27, "electron_affinity": 3.0}, "bottom": {"ionisation_energy": 7.28, "electron_affinity": 3.01}, "gap": 4.27}, "one-shot HSE06": {"top": {"ionisation_energy": 8.0, "electron_affinity": 2.56}, "bottom": {"ionisation_energy": 8.01, "electron_affinity": 2.57}, "gap": 5.45}}}, "r²SCAN+rVV10_structure": {"about": "Coordinations are Hoppe's effective ones, with their weighted bond lengths. An anion's charge is Bader's, with its hydrogens'. A face's anions are those down to 1.2 Å under its outer layer of cations.", "space_group_within_0.05_A": "P1", "its_cut_leaves_two_like_faces": true, "the_crystal": {"coordination": 6.7, "bond_A": 2.134, "bader_charge_e": 2.66, "anions": ["4 O on 3 cations at 2.09 Å, -1.31 e", "4 O on 4 cations at 2.20 Å, -1.36 e"]}, "layers_of_cations_from_the_top": {"coordination": [5.6, 6.7, 6.7, 6.7, 5.5], "bond_A": [2.109, 2.13, 2.131, 2.131, 2.106], "bader_charge_e": [2.63, 2.67, 2.66, 2.66, 2.62]}, "spacings_between_them_A": [2.817, 2.83, 2.831, 2.818], "their_changes_from_the_crystal's_percent": [-0.2, 0.2, 0.2, -0.2], "each_face's_anions_and_any_foreign_ones_inside": {"top": ["2 O on 2 cations at 2.00 Å, -1.26 e", "4 O on 3 cations at 2.15 Å, -1.33 e", "2 O on 4 cations at 2.21 Å, -1.35 e"], "bottom": ["2 O on 2 cations at 2.00 Å, -1.26 e", "4 O on 3 cations at 2.15 Å, -1.33 e", "2 O on 4 cations at 2.21 Å, -1.34 e"]}, "cell_A": [[7.295, 0.0, 0.0], [-3.13, 6.715, 0.0], [0.0, 0.0, 27.5]], "fractional_positions": {"O": "0.3375 0.2475 0.7455; 0.9767 0.3464 0.7366; 0.5292 0.9697 0.7329; 0.9560 0.8496 0.7271; 0.1814 0.6755 0.6877; 0.5832 0.5430 0.6851; 0.1178 0.1635 0.6690; 0.7593 0.2660 0.6635; 0.7107 0.9110 0.6443; 0.3486 0.0080 0.6376; 0.8976 0.6453 0.6288; 0.3020 0.4997 0.6225; 0.5363 0.3358 0.5840; 0.9385 0.1792 0.5761; 0.4839 0.8228 0.5703; 0.1409 0.9249 0.5606; 0.0603 0.5615 0.5438; 0.7131 0.6683 0.5355; 0.2611 0.3161 0.5242; 0.6612 0.1625 0.5188; 0.9018 0.9946 0.4816; 0.3018 0.8359 0.4753; 0.8488 0.4835 0.4660; 0.5071 0.5903 0.4571; 0.4266 0.2269 0.4404; 0.0769 0.3282 0.4311; 0.6240 0.9720 0.4232; 0.0265 0.8209 0.4166; 0.2603 0.6570 0.3784; 0.6650 0.5057 0.3711; 0.2130 0.1430 0.3638; 0.8584 0.2417 0.3558; 0.8061 0.8850 0.3373; 0.4441 0.9882 0.3324; 0.9820 0.6127 0.3141; 0.3799 0.4817 0.3135; 0.6080 0.3106 0.2737; 0.0327 0.1811 0.2663; 0.5847 0.8018 0.2646; 0.2347 0.9064 0.2545", "Hf": "0.2708 0.9925 0.7109; 0.8075 0.0543 0.7087; 0.6201 0.6443 0.6108; 0.1885 0.7153 0.6065; 0.9834 0.3053 0.5054; 0.5495 0.3795 0.5033; 0.3487 0.9666 0.4049; 0.9098 0.0339 0.4005; 0.6980 0.6110 0.3013; 0.2932 0.7228 0.2990", "Zr": "0.2719 0.4297 0.7033; 0.8640 0.5420 0.7001; 0.6533 0.1199 0.6000; 0.2132 0.1871 0.5959; 0.0139 0.7747 0.4976; 0.5791 0.8480 0.4953; 0.3734 0.4368 0.3944; 0.9415 0.5078 0.3900; 0.7566 0.0979 0.2909; 0.2924 0.1573 0.2888"}}, "run_times": ["a crystal's r²SCAN+rVV10 relaxation in VASP, with steps from PET-MAD (12 atoms): 255 s on 16 vCPUs (AMD EPYC).", "a search of the faces with the learned potential PET-MAD, 2 runs (60 atoms): 207 to 643 s each on 16 vCPUs (AMD EPYC, Intel Xeon).", "a film's r²SCAN+rVV10 relaxation in VASP, with steps from PET-MAD (60 atoms): 554 s on 16 vCPUs (Intel Xeon).", "relaxations with the learned potential PET-MAD, 2 runs (60 atoms): 35 to 81 s each on 8 vCPUs (AMD EPYC).", "a film's single points in VASP, in r²SCAN+rVV10, r²SCAN, PBEsol and the LDA, with Bader's charges by critic2 (60 atoms): 1,154 s on 16 vCPUs (Intel Xeon).", "a film's one-shot HSE06 single point in VASP, after one in r²SCAN+rVV10 (60 atoms): 1,545 s on 16 vCPUs (AMD EPYC).", "a crystal's single points in VASP, in r²SCAN+rVV10, r²SCAN, PBEsol and the LDA, with Bader's charges by critic2 (12 atoms): 268 s on 8 vCPUs (AMD EPYC).", "a crystal's one-shot HSE06 single point in VASP, after one in r²SCAN+rVV10, 2 runs (12 atoms): 210 to 264 s each on 8 vCPUs (AMD EPYC).", "a crystal's single points in VASP, in r²SCAN+rVV10, r²SCAN, PBEsol and the LDA, with Bader's charges by critic2 (12 atoms): 322 s on 16 vCPUs (AMD EPYC)."]}